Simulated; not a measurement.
{"formula": "Ba2YTaO6", "space_group": "I4/m", "property": "infrared spectrum", "method": {"name": "r²SCAN, from the harmonic vibrations at Γ and the Born charges", "program": "dft", "known_error": "In our tests of r²SCAN on 200 measured infrared and Raman lines of 41 crystals, half of the frequencies were within 1.6% and nine in ten within 7%, soft ones worst, but no intensity was compared with a measurement."}, "notes": ["By symmetry, the optical modes are 3Ag + 3Bg + 3Eg, seen in Raman spectra alone; 4Au + 5Eu, seen in infrared spectra alone; and Bu, seen in neither.", "Only a few kinds of bond are examined in naming a mode's motion, so it may also stretch others.", "The lines are at their harmonic, transverse frequencies. Stability away from Γ wasn't calculated. Intensities are areas, averaged over directions and for a mole of the formula as it's written. A relative one has the largest as 100, and is null where symmetry forbids the line. Brackets give the direction of the field that is absorbed. Only the main shares of the kinetic energy are given.", "The values leave out spin–orbit coupling.", "The remaining notes are on the crystal's structure and ground state.", "In a wide-gap oxide of Ti, V, Nb, Ta, Mo or W, the gap in r²SCAN is typically 0 to 15% below the measured edge of absorption, by our tests."], "caution": "Some of these results are doubtful; see the notes after them.", "structure": {"cell": {"a": 5.965, "c": 8.48}, "sites": [["Ba", "4d", 0, 0.5, 0.25], ["Y", "2a", 0, 0, 0], ["Ta", "2b", 0, 0, 0.5], ["O", "4e", 0, 0, 0.2645], ["O", "8h", 0.2394, 0.29, 0]], "relaxed_in": "r²SCAN", "starting_structure": "a calculated one from the Materials Project"}, "values": {"infrared_active_lines": 9, "strongest_line_cm-1": 525, "its_intensity_km_per_mol": 2754, "total_intensity_km_per_mol": 11685, "highest_polar_longitudinal_frequency_cm-1": 691, "lines": [{"frequency_cm-1": 22, "symmetry": "Eg", "relative_intensity": null, "raman_active": true, "kinetic_energy": "O 98%", "motion": "turns TaO₆ groups"}, {"frequency_cm-1": 101, "symmetry": "Eg", "relative_intensity": null, "raman_active": true, "kinetic_energy": "Ba 98%"}, {"frequency_cm-1": 102, "symmetry": "Eu (⊥ c)", "relative_intensity": 35, "raman_active": false, "kinetic_energy": "Ba 54%, O 25%, Ta 17%"}, {"frequency_cm-1": 104, "symmetry": "Bg", "relative_intensity": null, "raman_active": true, "kinetic_energy": "Ba 99%"}, {"frequency_cm-1": 110, "symmetry": "Au (∥ c)", "relative_intensity": 16, "raman_active": false, "kinetic_energy": "Ba 55%, O 22%, Ta 19%"}, {"frequency_cm-1": 111, "symmetry": "Ag", "relative_intensity": null, "raman_active": true, "kinetic_energy": "O 100%", "motion": "turns TaO₆ groups"}, {"frequency_cm-1": 198, "symmetry": "Eu (⊥ c)", "relative_intensity": 52, "raman_active": false, "kinetic_energy": "O 73%, Y 23%", "motion": "bends TaO₆ groups"}, {"frequency_cm-1": 209, "symmetry": "Au (∥ c)", "relative_intensity": 66, "raman_active": false, "kinetic_energy": "O 50%, Y 44%"}, {"frequency_cm-1": 211, "symmetry": "Eu (⊥ c)", "relative_intensity": 67, "raman_active": false, "kinetic_energy": "O 72%, Y 21%", "motion": "bends TaO₆ groups"}, {"frequency_cm-1": 214, "symmetry": "Bu", "relative_intensity": null, "raman_active": false, "kinetic_energy": "O 100%", "motion": "bends TaO₆ groups"}, {"frequency_cm-1": 261, "symmetry": "Au (∥ c)", "relative_intensity": 11, "raman_active": false, "kinetic_energy": "Ta 48%, Y 38%"}, {"frequency_cm-1": 263, "symmetry": "Eu (⊥ c)", "relative_intensity": 27, "raman_active": false, "kinetic_energy": "Ta 45%, Y 38%, O 17%"}, {"frequency_cm-1": 382, "symmetry": "Eg", "relative_intensity": null, "raman_active": true, "kinetic_energy": "O 99%", "motion": "bends TaO₆ groups"}, {"frequency_cm-1": 385, "symmetry": "Bg", "relative_intensity": null, "raman_active": true, "kinetic_energy": "O 99%", "motion": "bends TaO₆ groups"}, {"frequency_cm-1": 525, "symmetry": "Eu (⊥ c)", "relative_intensity": 100, "raman_active": false, "kinetic_energy": "O 98%", "motion": "stretches Ta–O antisymmetrically"}, {"frequency_cm-1": 528, "symmetry": "Au (∥ c)", "relative_intensity": 50, "raman_active": false, "kinetic_energy": "O 98%", "motion": "stretches Ta–O antisymmetrically"}, {"frequency_cm-1": 569, "symmetry": "Ag", "relative_intensity": null, "raman_active": true, "kinetic_energy": "O 100%", "motion": "stretches Ta–O antisymmetrically"}, {"frequency_cm-1": 570, "symmetry": "Bg", "relative_intensity": null, "raman_active": true, "kinetic_energy": "O 100%", "motion": "stretches Ta–O antisymmetrically"}, {"frequency_cm-1": 815, "symmetry": "Ag", "relative_intensity": null, "raman_active": true, "kinetic_energy": "O 100%", "motion": "stretches Ta–O symmetrically"}]}, "ground_state": {"method": "r²SCAN", "program": "dft", "energy_above_hull_meV_per_atom": 0, "magnetic_order": "none"}, "notes_on_the_results": {"notes": ["The Born charges, as means over directions and each element's atoms, are 2.72 for Ba, 4.61 for Y, 6.62 for Ta and −2.78 for O. A line's dipole needn't follow from the mean Born charges, since their principal values run from −4.45 to −1.93 for O.", "The lowest vibration at Γ, at 22 cm⁻¹, is too near zero to tell whether the crystal would distort."]}, "run_times": {"this_property": ["r²SCAN DFPT Γ-point phonons, permittivity and Born charges with their ground state (10 atoms, 4×4×4 k-mesh, further k-points of its own for the field's response): 20 s on 16 vCPUs (AMD EPYC)."]}}